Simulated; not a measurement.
{"formula": "Na5LuW4O16", "space_group": "I4_1/a", "property": "electric field gradients and quadrupole couplings", "method": {"name": "r²SCAN", "program": "dft", "known_error": "In our tests on 74 crystals, 83 quadrupole couplings of various elements lay typically 10% from the measured ones, and within 25% four times in five, though small ones can be far off."}, "notes": ["The gradients are for atoms at rest. Vzz is the tensor's principal value of largest size. A coupling is the size of eQVzz/h, for the isotope's tabulated quadrupole moment Q (Stone, IAEA, INDC(NDS)-0833, 2021). A site's number counts its element's sites in the structure's order.", "Spin–orbit coupling is left out, which can move the gradients at and beside Lu and W. In our tests it moved some heavy elements' by next to nothing, and Bi's in Bi₂Se₃ by over half.", "We haven't compared a gradient at W with measurement, so the known error doesn't cover it.", "The remaining notes are on the crystal's structure and ground state.", "In a wide-gap oxide of Ti, V, Nb, Ta, Mo or W, the gap in r²SCAN is typically 0 to 15% below the measured edge of absorption, by our tests."], "caution": "Some of these results are doubtful; see the notes after them.", "values": {"sites": {"Na1": {"Vzz_1e21_V_per_m2": -1.07, "asymmetry": 0.0, "Vzz_axis": "along c", "isotope": "23Na", "quadrupole_coupling_size_MHz": 2.68, "highest_NQR_line_MHz": 1.34}, "Na2": {"Vzz_1e21_V_per_m2": 0.94, "asymmetry": 0.85, "Vzz_axis": "at 83° to its shortest bond (to O)", "isotope": "23Na", "quadrupole_coupling_size_MHz": 2.37, "highest_NQR_line_MHz": 1.32}, "Lu": {"Vzz_1e21_V_per_m2": -5.15, "asymmetry": 0.0, "isotope": "175Lu", "quadrupole_coupling_size_MHz": 435, "highest_NQR_line_MHz": 93.2}, "W": {"Vzz_1e21_V_per_m2": -18.7, "asymmetry": 0.21}, "O1": {"Vzz_1e21_V_per_m2": 1.5, "asymmetry": 0.8, "isotope": "17O", "quadrupole_coupling_size_MHz": 0.93, "highest_NQR_line_MHz": 0.255}, "O2": {"Vzz_1e21_V_per_m2": 2.76, "asymmetry": 0.19, "isotope": "17O", "quadrupole_coupling_size_MHz": 1.71, "highest_NQR_line_MHz": 0.509}, "O3": {"Vzz_1e21_V_per_m2": 2.72, "asymmetry": 0.41, "isotope": "17O", "quadrupole_coupling_size_MHz": 1.68, "highest_NQR_line_MHz": 0.49}, "O4": {"Vzz_1e21_V_per_m2": -1.12, "asymmetry": 0.81, "isotope": "17O", "quadrupole_coupling_size_MHz": 0.692, "highest_NQR_line_MHz": 0.189}}}, "structure": {"origin_choice": 2, "cell": {"a": 11.376, "c": 11.202}, "sites": [["Na", "4a", 0, 0.25, 0.125], ["Na", "16f", 0.119, 0.0441, 0.8457], ["Lu", "4b", 0, 0.25, 0.625], ["W", "16f", 0.0915, 0.0665, 0.3665], ["O", "16f", 0.0315, 0.3975, 0.2757], ["O", "16f", 0.0604, 0.3635, 0.786], ["O", "16f", 0.0791, 0.4261, 0.557], ["O", "16f", 0.1837, 0.4644, 0.9785]], "relaxed_in": "r²SCAN", "starting_structure": "a calculated one from the Materials Project"}, "ground_state": {"method": "r²SCAN", "program": "dft", "energy_above_hull_meV_per_atom": 0, "magnetic_order": "none"}, "notes_on_the_results": {"notes": ["Where the asymmetry is near 1, Vzz's sign and axis say little."]}, "run_times": {"this_property": ["r²SCAN single point with electric field gradients (52 atoms, 4×4×4 k-mesh): 28 s on 16 vCPUs (AMD EPYC)."]}}